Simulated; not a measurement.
{"formula": "Sr2Ni7", "space_group": "R-3m", "property": "plasma frequency and Fermi velocity", "method": {"name": "r²SCAN", "program": "The DFT code and BoltzTraP2 26.3.1", "known_error": "In our tests on 28 metals, its plasma frequencies missed the measured ones by 13% in the median and were mostly too high, most of all in the magnets Fe and FeSn, at 1.7 and 2.6 times the measured."}, "notes": ["BoltzTraP2 interpolated the bands from 1740 irreducible k-points. The sums over the Fermi surface are at 300 K, without spin–orbit coupling. The plasma frequency is Drude's, unscreened. All electrons are taken to have one mean free path λ, which isn't calculated. Correlations that make electrons heavier are left out.", "These are the figures of the magnetic order that is given, and can change much with that order.", "The remaining notes are on the crystal's structure and ground state.", "r²SCAN can give a metal moments that are too large, or that the real one lacks, and can choose the wrong order."], "caution": "The crystal's structure or ground state is in some doubt; see the notes after the results.", "structure": {"cell": {"a": 5.083, "c": 36.136}, "sites": [["Sr", "6c", 0, 0, 0.3521], ["Sr", "6c", 0, 0, 0.449], ["Ni", "3a", 0, 0, 0], ["Ni", "6c", 0, 0, 0.1134], ["Ni", "6c", 0, 0, 0.2213], ["Ni", "9d", 0.5, 0, 0.5], ["Ni", "18h", 0.164, 0.836, 0.94]], "relaxed_in": "r²SCAN", "starting_structure": "a calculated one from the Alexandria database"}, "values": {"plasma_frequency_eV": 2.76, "rms_fermi_velocity_1e5_m_per_s": 2.44, "resistivity_times_mean_free_path_1e-16_ohm_m2": 18.5, "lowest_plasma_frequency_eV": 2.12, "highest_plasma_frequency_eV": 3.03, "resistivity_times_mean_free_path_along_best_axis_1e-16_ohm_m2": 16.3, "resistivity_times_mean_free_path_along_worst_axis_1e-16_ohm_m2": 25.3, "spin_polarisation_of_current_percent": 17}, "ground_state": {"method": "r²SCAN", "program": "dft", "energy_above_hull_meV_per_atom": 64, "magnetic_order": "ferromagnetic", "kind_of_order_is_decided_in_this_method": false}, "notes_on_the_results": {"notes": ["The plasma frequency is 3.03 eV in the ab plane and 2.12 along c, with a root mean square of 2.76.", "The resistivity times λ is 16.3 × 10⁻¹⁶ Ω m² in the ab plane and 25.3 along c, with a harmonic mean of 18.5.", "The mean plasma frequency is 2.11 eV for the majority spin and 1.78 eV for the minority spin, which add in squares. In these sums the two spins have 0.17 and 0.57 states per eV and atom, with root-mean-square velocities of 3.90 and 1.79 × 10⁵ m/s. With one relaxation time, the current's spin polarisation is 17%, in favour of the majority spin.", "The remaining notes are on the crystal's structure and ground state.", "The magnetic order is undecided, since the lowest states are too close to rank with confidence."]}, "run_times": {"this_property": ["r²SCAN single point with band energies, 21 runs (18 atoms, 400 k-points, spin-polarised): from 45 s (bands at 42 k-points) to 2.9 min (bands at 249 k-points) on 16 vCPUs, summing to 37 min.", "BoltzTraP2, band interpolation and Boltzmann transport, 5 runs (18 atoms): from 6 s (26 bands, 256 irreducible k-points) to 24 s (26 bands, 1,740 irreducible k-points) on 4 vCPUs (AMD EPYC), summing to 58 s.", "Together these used 10 vCPU-hours."]}}